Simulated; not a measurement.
{"formula": "BiCdO2Cl", "space_group": "P2_1/m", "property": "Seebeck coefficient against doping and temperature", "of": {"carriers": "holes"}, "method": {"name": "Boltzmann equation at a constant relaxation time, on HSE06's bands with spin–orbit coupling, as our own script fitted them to its levels and r²SCAN's", "program": "The DFT code and BoltzTraP2 26.3.1", "known_error": "In our only tests with gaps over 1 eV in r²SCAN, on three oxides and TiCoSb, whose gaps reach 2.2 eV, it fell short of all 14 measured coefficients, typically by a third."}, "notes": ["BoltzTraP2 interpolated the bands from 273 k-points that symmetry leaves distinct, and misses further points near the edges by about 1 meV.", "Each mass is that of one parabolic band with as many holes and the same conductivity or Seebeck coefficient.", "The values without an axis are for grains of all orientations side by side. In so low a symmetry the axes are the conductivity's principal ones, which are found anew at each doping and temperature.", "While one sign of carrier conducts, the coefficient depends on how the relaxation time changes with energy, and not on its length. The second set of values has scattering in proportion to the density of states, which in doped crystals missed measurements by more, nearly always falling short, and sometimes had the wrong sign.", "Doping only moves the Fermi level in the static crystal's bands, which is crude at 10²¹ per cm³. Phonon drag and polarons are left out, and whether the crystal can be so doped or so heated isn't calculated.", "The remaining notes are on the crystal's structure and ground state.", "Without spin–orbit coupling, a wide gap in r²SCAN+rVV10 of an oxide of Bi is typically within about 10% of the measured edge of absorption."], "caution": "Some of these results are doubtful; see the notes after them.", "values": {"net_doping_per_cm3": [1e+18, 1e+19, 1e+20, 1e+21], "seebeck_coefficient_microvolt_per_K": {"300 K": [637, 440, 247, 88], "600 K": [731, 532, 336, 153], "900 K": [780, 582, 384, 194]}, "seebeck_coefficient_with_scattering_by_density_of_states_microvolt_per_K": {"300 K": [566, 368, 179, 53], "600 K": [687, 489, 295, 140], "900 K": [752, 554, 358, 177]}, "seebeck_coefficient_by_axis_microvolt_per_K": {"best conducting": {"300 K": [658, 460, 269, 110], "600 K": [752, 553, 356, 168], "900 K": [790, 592, 394, 198]}, "second": {"300 K": [616, 418, 224, 51], "600 K": [700, 502, 306, 129], "900 K": [767, 569, 373, 194]}, "third": {"300 K": [619, 421, 228, 55], "600 K": [697, 498, 301, 110], "900 K": [752, 554, 356, 171]}}, "conductivity_over_relaxation_time_1e18_per_ohm_m_s": {"300 K": [0.012, 0.12, 1.1, 8.0], "600 K": [0.0083, 0.083, 0.82, 6.9], "900 K": [0.007, 0.07, 0.69, 6.3]}, "conductivity_over_relaxation_time_by_axis_1e18_per_ohm_m_s": {"best conducting": {"300 K": [0.018, 0.18, 1.8, 15], "600 K": [0.015, 0.15, 1.5, 14], "900 K": [0.014, 0.14, 1.4, 13]}, "second": {"300 K": [0.012, 0.12, 1.1, 6.2], "600 K": [0.0067, 0.067, 0.65, 4.7], "900 K": [0.0051, 0.051, 0.5, 4.3]}, "third": {"300 K": [0.0058, 0.058, 0.54, 3.1], "600 K": [0.0032, 0.032, 0.31, 2.2], "900 K": [0.0023, 0.023, 0.23, 1.8]}}, "fermi_level_below_the_valence_band_top_eV": {"300 K": [-0.13, -0.07, -0.01, 0.08], "600 K": [-0.32, -0.21, -0.08, 0.06], "900 K": [-0.54, -0.36, -0.18, 0.02]}, "conductivity_mass_in_electron_masses": {"300 K": [2.3, 2.3, 2.5, 3.5], "600 K": [3.4, 3.4, 3.5, 4.1], "900 K": [4.0, 4.0, 4.1, 4.4]}, "seebeck_mass_in_electron_masses": {"300 K": [3.1, 3.1, 3.1, 3.1], "600 K": [3.1, 3.1, 3.1, 3.1], "900 K": [3.1, 3.1, 3.1, 3.0]}, "highest_power_factor_over_relaxation_time_1e10_W_per_m_K2_s": {"300 K": 8.4, "600 K": 16, "900 K": 24}, "doping_at_that_power_factor_per_cm3": {"300 K": 3e+20, "600 K": 8e+20, "900 K": 1e+21}, "seebeck_coefficient_at_that_power_factor_microvolt_per_K": {"300 K": 163, "600 K": 167, "900 K": 194}, "gap_of_these_bands_eV": 4.06}, "structure": {"cell": {"a": 6.035, "b": 4.132, "c": 7.586, "beta": 101.66}, "sites": [["Bi", "2e", 0.193, 0.25, 0.406], ["Cd", "2e", 0.1616, 0.25, 0.9083], ["O", "2e", 0.956, 0.25, 0.5921], ["O", "2e", 0.9876, 0.25, 0.1467], ["Cl", "2e", 0.5448, 0.25, 0.8171]], "relaxed_in": "r²SCAN+rVV10", "starting_structure": "a measured one from the Crystallography Open Database"}, "ground_state": {"method": "r²SCAN+rVV10", "program": "dft", "energy_above_hull_meV_per_atom": 0, "magnetic_order": "none"}, "notes_on_the_results": {"notes": ["The bands are r²SCAN's, corrected by a fit to HSE06's own levels at 41 k-points. Near the edges the fit misses a point that is left out of it by about 8 meV, on average.", "The bands have a gap of 4.06 eV, against a gap of 3.41 eV in r²SCAN with spin–orbit coupling.", "Within 0.3 eV of their top, the valence bands have maxima at a point near k = (0.18, 0, 0.25) (2 valleys). Here k is in the reciprocal axes of the conventional cell. Valleys with a barrier of under 15 meV between them count as one.", "The highest power factor is sought among the dopings of 10¹⁷ to 10²¹ per cm³ that give the coefficient the carriers' own sign, and leave the Fermi level within 0.5 eV of the gap. At 900 K it is still rising at one of those limits."]}, "run_times": {"this_property": ["r²SCAN single point, 2 runs (10 atoms): 11 s (48 k-points) and 17 s (200 k-points) on 4 vCPUs.", "r²SCAN single point with band energies (10 atoms, 48 k-points, bands at 121 k-points): 5 s on 16 vCPUs (AMD EPYC).", "r²SCAN single point with band energies (10 atoms, 48 k-points, bands at 41 k-points): 9 s on 4 vCPUs (Intel Xeon).", "r²SCAN+SOC single point with band energies, 7 runs (10 atoms, 48 k-points): from 7 s (bands at 11 k-points) to 26 s (bands at 124 k-points) on 16 vCPUs (AMD EPYC), summing to 1.7 min.", "Gaussian-process model of a hybrid's correction to the bands, 3 runs: 1 to 2 s each on 4 vCPUs, summing to 5 s.", "HSE06+SOC single point with band energies, 2 runs (10 atoms, 24 k-points, light settings): 59 s (bands at 12 k-points) and 68 s (bands at 18 k-points) on 16 vCPUs (AMD EPYC).", "BoltzTraP2, band interpolation and Boltzmann transport (10 atoms, 8 bands, 273 irreducible k-points): 4 s on 4 vCPUs (AMD EPYC).", "BoltzTraP2, band interpolation and search for valleys (10 atoms, 8 bands, 273 irreducible k-points): 3 s on 4 vCPUs (Intel Xeon).", "Together these used 65 vCPU-minutes."]}}